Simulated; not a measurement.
{"fragment": "CH3", "formula": "CH3", "face": "IrAl(110)", "about": "Part of a network of reactions for the thermal atomic layer deposition of IrAl on itself. The slab was cut from the crystal at rev-vdW-DF2's lattice (a = 3.006 Å), and is 6.5 Å thick, with its lowest 50% of atoms held and Al and Ir outermost. In rev-vdW-DF2 it had the lowest surface energy, by only 1 to 3%, of 8 endings of 5 low-index faces that aren't polar, each in its smallest cell, at chemical potentials midway between those of the film's equilibria with its two neighbouring solids. In rev-vdW-DF2's tests of this slab with Cl, CO and an adatom, a finer k-mesh than the energies' moved an energy of adsorption by up to 0.04 eV (2.2%), a wider cell (where the site was the same) by 0.02 eV (1.0%), and more held layers by 0.08 eV (4.1%), where the percentages are of those energies' mean size.", "method": "Plane-wave PAW DFT. rev-vdW-DF2 made the structures and vibrations, from starts that learned potentials proposed, and r²SCAN+rVV10, optB88-vdW and RPBE are single points on those structures. optB88-vdW is close kin to rev-vdW-DF2, so their agreement shows little, and RPBE has no dispersion, so it binds large fragments too weakly. A star marks what is adsorbed. Each fragment is alone in its cell on a clean face, where a film that grows is crowded and rough. Energies are electronic, with no zero-point energy unless they say so. The slab is Al32Ir32, with its lowest 32 atoms held, in a cell of 1.02 nm² by 22.5 Å, with a dipole correction. Its k-mesh is 2×2 shifted for structures and 3×3 for energies, which are extrapolated from a Gaussian smearing of 0.2 eV. Each energy had a search for lower electronic states. rev-vdW-DF2's also tested for a magnet, and the other methods have spin only where it found one. Free molecules and solids were relaxed in rev-vdW-DF2 too, in cells and meshes of their own, and each method has one cutoff for them and the slab. Atoms count as bonded within 1.22 times the sum of their covalent radii plus 0.1 Å, and hollows of different stacking aren't told apart. Wavenumbers are with the slab held still, so by the reduced mass the stretch of a bond to one of its atoms is too low, by up to about half where that atom is much the lighter.", "search": "The learned potential PET-MAD relaxed 32 starts, which were made by docking it at random sites. It then tried 16 changes to the lowest. Another learned potential relaxed 96 more starts. DFT relaxed 4 of the proposed structures.", "known_errors": ["Against 9 binding energies of H, O and small molecules on Ru, Rh and Ir, derived from measurements, the mean absolute error was 0.33 eV (29% of the mean size) in rev-vdW-DF2, 0.49 (43%) in r²SCAN+rVV10, 0.33 (29%) in optB88-vdW and 0.29 (25%) in RPBE. In rev-vdW-DF2, all of them were too strong. RPBE's error is mostly that of NH₃ and two alkanes, which it binds too weakly or not at all. In rev-vdW-DF2, 7 differences between them of over 0.2 eV (0.61 on average) were 25% off, and 100% had the right sign. So rev-vdW-DF2 missed our pass mark (0.2 eV and 25%, with differences under 50% off and 85% right in sign). Trends between faces are barely tested. No measured case had a halogen, a precursor or a large ligand, or was on Mo or a compound.", "A random 75 early fragments were searched again, about three times as hard and from another seed. In rev-vdW-DF2 that found a state over 0.1 eV lower (3% of a mean formation energy) in 6 of them, by at most 0.8 eV. The larger ones among them had had about 50 to 65 starts on PET-MAD, where later ones have 112."], "adsorption_energy_eV": {"reaction": "CH3(g) → CH3*", "unpaired_electrons_in_the_gas": 1, "rev-vdW-DF2": -2.04, "r²SCAN+rVV10": -1.93, "optB88-vdW": -1.99, "RPBE": -1.58, "range": "0.46 eV, 24% of their mean size (0.11 eV without RPBE)", "signs": "agree"}, "formation_energy_eV": {"reaction": "CH4(g) → CH3* + 0.5 H2(g)", "rev-vdW-DF2": 0.42, "r²SCAN+rVV10": 0.42, "optB88-vdW": 0.42, "RPBE": 0.8, "range": "0.38 eV, 74% of their mean size (0.00 eV without RPBE)", "signs": "agree"}, "desorption": {"about": "Whole, by detailed balance with an ideal gas, assuming that every collision sticks with no barrier, on 15 sites a nm². It may react sooner. The adsorbate's atoms vibrate harmonically on a rigid slab, with imaginary modes and those under 50 cm⁻¹ raised to that, which understates the entropy of what is loosely bound.", "°C": [200, 300, 400], "rev-vdW-DF2_zero_point_change_on_adsorbing_eV": 0.16, "free_energy_of_adsorption_at_10_Pa_eV": {"rev-vdW-DF2": [-0.86, -0.64, -0.42], "r²SCAN+rVV10": [-0.75, -0.52, -0.3], "optB88-vdW": [-0.81, -0.59, -0.37], "RPBE": [-0.39, -0.17, 0.05]}, "log10_rate_constant_per_s": {"rev-vdW-DF2": [-4.9, -1.4, 1.1], "r²SCAN+rVV10": [-3.6, -0.3, 2.0], "optB88-vdW": [-4.3, -0.9, 1.5], "RPBE": [0.1, 2.8, 4.6], "range": [5.0, 4.2, 3.5], "range_without_RPBE": [1.3, 1.1, 0.9]}}, "in_rev-vdW-DF2": {"bonded": "C to 1 Ir", "bonds_to_the_slab_Å": {"C1–Ir(s)": [2.18]}, "own_bonds_Å": {"C1–H2": 1.1, "C1–H3": 1.1, "C1–H4": 1.1}, "bader_charge_e": -0.19, "bader_charges_e": {"C1": -0.17, "H2": -0.0, "H3": -0.0, "H4": -0.02}, "work_function_eV": {"clean": 5.22, "with_it": 5.11}, "d_band_centre_of_the_bonded_atoms_when_clean_eV": -1.69, "largest_move_of_a_slab_atom_Å": 0.14, "wavenumbers_cm-1": "54 70 124 445 759 762 1192 1404 1419 2939 3011 3035", "structure_Å": "C1 0.00 0.00 2.07; H2 -0.10 -1.02 2.47; H3 0.91 0.46 2.47; H4 -0.86 0.59 2.42; Ir(s) 0.11 -0.07 -0.11"}, "run_times": ["a search for a fragment's poses with the learned potential PET-MAD (68 atoms): 53 s on 16 vCPUs (AMD EPYC).", "relaxations with a learned potential, and not DFT (68 atoms): 8 s on one shared H100.", "rev-vdW-DF2 relaxation of a slab, 5 runs (64 to 68 atoms): 18 to 329 s each on 16 vCPUs (AMD EPYC, Intel Xeon).", "rev-vdW-DF2 single point on a slab, with a search for lower electronic states, 3 runs (64 to 68 atoms): 18 to 173 s each on 16 vCPUs (AMD EPYC).", "r²SCAN+rVV10 single point on a slab, with a search for lower electronic states, 2 runs (64 to 68 atoms): 67 to 258 s each on 16 vCPUs (AMD EPYC, Intel Xeon).", "optB88-vdW single point on a slab, with a search for lower electronic states, 2 runs (64 to 68 atoms): 24 to 45 s each on 16 vCPUs (AMD EPYC).", "RPBE single point on a slab, with a search for lower electronic states, 2 runs (64 to 68 atoms): 18 to 32 s each on 16 vCPUs (AMD EPYC).", "rev-vdW-DF2 force constants of an adsorbate by finite differences in the DFT code (68 atoms): 177 s on 16 vCPUs (AMD EPYC)."]}